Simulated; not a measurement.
{"formula": "TlFeNpO6", "space_group": "P-31c", "property": "orbital make-up of the electronic states", "method": {"name": "r²SCAN+U (U = 2.5 eV on Fe and 1 eV on Np), with Löwdin's projections of the states", "program": "dft", "known_error": "We haven't tested it with a U on an f shell, and without a U another choice of orbitals often changes a share by 10 to 60% of itself, and typically moves a centre by 0.1 eV, or by 0.3 for an early metal's d and 0.7 for a metal's p."}, "notes": ["The DFT code projects the states on free atoms' orbitals, made orthogonal by Löwdin's method, and our own script averages over energy, so counts and shares are approximate.", "A shell's centre is the mean energy of the middle 80% of its filled states, over all its element's atoms, and its marks are the means around their 10% and 90% points. Its count includes its share of the bonds, so a formally empty shell has one too.", "What a shell has below the lowest energy that is counted, as in the 2s bands of N, O and F, is left out, so its count can be short.", "Energies are from the valence-band top, and states are counted down to −12 eV, or −17 for Tl 6s. A shell may have gaps between its marks, so its centre is a mean and needn't be a level. Weight in a distant band can pull a mark far out, and the centre too.", "The U lowers the filled states of the shell that it acts on and raises the empty ones, so these figures depend on its size.", "In reality the 5f states of Np are much changed by spin–orbit coupling and by correlation, which are left out, so their figures are only a rough guide.", "The shares of the highest filled and the lowest empty state are means over any states that are degenerate with them. Those within 0.3 eV can differ, since a flatter band nearby can outweigh that state.", "The rest of the states lies in shells that aren't named, such as most elements' outer s, or in no orbital, as between the atoms. Most metals' empty p shells aren't projected on, so their neighbours' counts and shares take in part of that weight.", "The d shell of Np is wide enough to take in part of the neighbours' states, so its weight in the filled states can be too high.", "These states are calculated without spin–orbit coupling, which would split Tl 6p.", "The remaining notes are on the crystal's structure and ground state.", "The ground state's moments on neptunium are the spins alone, without the orbital moments that spin–orbit coupling brings. The real moments on neptunium, and their order, may be quite different, or they may vanish.", "In our tests on oxides, the gap in r²SCAN with a U missed measured ones by 0.5 eV on average, and was about as often too wide as too narrow.", "With spin–orbit coupling a gap in r²SCAN+U is usually too narrow, so it needn't be nearer the real one than the gap without.", "r²SCAN+U can choose the wrong magnetic order, or give one to a crystal that really has none."], "caution": "The crystal's structure or ground state is in some doubt; see the notes after the results.", "structure": {"cell": {"a": 5.36, "c": 9.463}, "sites": [["Tl", "2b", 0, 0, 0], ["Fe", "2c", "1/3", "2/3", 0.25], ["Np", "2d", "2/3", "1/3", 0.25], ["O", "12i", 0.0051, 0.3554, 0.1358]], "relaxed_in": "r²SCAN+U (U = 2.5 eV on Fe and 1 eV on Np)", "starting_structure": "a calculated one from the Alexandria database"}, "values": {"filled_shells": {"Tl 6s": {"electrons_per_atom": 0.8, "centre_eV": -5.58, "lower_mark_eV": -8.8, "upper_mark_eV": -2.5}, "Tl 6p": {"electrons_per_atom": 0.6, "centre_eV": -3.46, "lower_mark_eV": -5.0, "upper_mark_eV": -1.3}, "Fe 3d": {"electrons_per_atom": 5.6, "centre_eV": -5.55, "lower_mark_eV": -6.6, "upper_mark_eV": -1.6}, "Np 6d": {"electrons_per_atom": 1.6, "centre_eV": -3.61, "lower_mark_eV": -5.8, "upper_mark_eV": -1.8}, "Np 5f": {"electrons_per_atom": 3.6, "centre_eV": -1.53, "lower_mark_eV": -3.4, "upper_mark_eV": -0.3}, "O 2p": {"electrons_per_atom": 4.7, "centre_eV": -2.4, "lower_mark_eV": -4.9, "upper_mark_eV": -0.6}}, "shares_within_0.3_eV_of_the_valence_band_top_percent": {"O 2p": 72, "Fe 3d": 11, "Np 5f": 11, "Np 6d": 1, "the rest": 5}, "shares_within_0.3_eV_of_the_conduction_band_bottom_percent": {"Np 5f": 48, "Tl 6s": 23, "O 2p": 10, "Fe 3d": 9, "Tl 6p": 1, "Np 6d": 1, "the rest": 7}, "shares_of_the_highest_filled_state_percent": {"O 2p": 77, "Fe 3d": 9, "Np 5f": 6, "the rest": 8}, "shares_of_the_lowest_empty_state_percent": {"Np 5f": 50, "Tl 6s": 25, "Fe 3d": 9, "O 2p": 8, "the rest": 8}}, "ground_state": {"method": "r²SCAN+U", "program": "dft", "energy_above_hull_meV_per_atom": 54, "magnetic_order": "antiferromagnetic", "kind_of_order_is_decided_in_this_method": false}, "notes_on_the_results": {"notes": ["The remaining notes are on the crystal's structure and ground state.", "The magnetic order is undecided, since the lowest states are too close to rank with confidence.", "In its magnetic order, a distortion strains the crystal by up to 0.9% and shifts atoms by up to 0.05 Å, which is averaged out in the structure that is given.", "The electrons with a U may settle in several states, and this is the lowest that a search found in this cell.", "The ground state's band edges weren't searched for again with spin–orbit coupling, so its gap with that may be too wide."]}, "run_times": {"this_property": ["r²SCAN+U single point with density of states (36 atoms, 45 k-points, 360-point k-mesh for the density of states, spin-polarised): 7.3 min on 16 vCPUs (Intel Xeon)."]}}